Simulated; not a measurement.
{"formula": "K2AcNpTe4", "space_group": "P2/m", "property": "band gap", "method": {"name": "HSE06, without phonons or spin–orbit coupling", "program": "dft", "known_error": "We have no test on such magnets, and in our tests on four magnetic dioxides of actinides HSE06 missed the measured gap by 0.3 eV on average."}, "notes": ["Whether the gap is direct is judged in the zone of the magnetic cell, which is twice as large as the crystal's primitive cell and folds its bands.", "Spin–orbit coupling, which is left out, splits a partly filled f shell, and may change this gap markedly.", "The remaining notes are on the crystal's structure and ground state.", "A partly filled 5f shell has several states in r²SCAN, and a calculation can end in one that is up to 0.1 eV per atom above the lowest, with another gap and another ranking of the magnetic orders.", "The ground state's moments on neptunium are the spins alone, without the orbital moments that spin–orbit coupling brings. The real moments on neptunium, and their order, may be quite different, or they may vanish.", "r²SCAN+rVV10 can choose the wrong magnetic order, or give one to a crystal that really has none."], "caution": "Some of these results are doubtful; see the notes after them.", "structure": {"cell": {"a": 8.164, "b": 4.697, "c": 8.538, "beta": 108.43}, "sites": [["K", "1a", 0, 0, 0], ["K", "1e", 0.5, 0.5, 0], ["Ac", "1f", 0, 0.5, 0.5], ["Np", "1g", 0.5, 0, 0.5], ["Te", "2m", 0.2527, 0, 0.7252], ["Te", "2n", 0.2704, 0.5, 0.2809]], "relaxed_in": "r²SCAN+rVV10", "starting_structure": "a calculated one from the Alexandria database"}, "values": {"band_gap_eV": 1.97, "gap_type": "direct", "least_direct_gap_eV": 1.97, "band_gap_with_spin_orbit_eV": null}, "ground_state": {"method": "r²SCAN+rVV10", "program": "dft", "energy_above_hull_meV_per_atom": 0, "band_gap_eV": 1.29, "band_gap_with_spin_orbit_eV": 1.01, "magnetic_order": "antiferromagnetic"}, "notes_on_the_results": {"notes": ["HSE06's state is the lower of two that were found with the d or f orbitals filled differently, by 7 meV per atom.", "HSE06 with spin–orbit coupling isn't set up here for magnets. The change that the coupling makes in r²SCAN+rVV10 would leave a gap of 1.69 eV, but what it does to this partly filled shell there needn't hold in HSE06."]}, "run_times": {"this_property": ["HSE06 single point with band energies, 2 runs (16 atoms, 6 k-points, bands at 2 k-points, spin-polarised): 7.7 to 11 min each on 32 vCPUs.", "PBEsol+U single point, with its SCF unconverged (16 atoms, 6 k-points, spin-polarised): 2.0 min on 4 vCPUs (Intel Xeon).", "PBEsol+U single point, 2 runs (16 atoms, 6 k-points, spin-polarised): 26 s to 5.0 min each on 4 vCPUs (Intel Xeon).", "PBEsol+U search for the lowest filling of the orbitals (16 atoms, 6 k-points, spin-polarised, light settings): 4.8 min on 4 vCPUs (Intel Xeon).", "Together these used 11 vCPU-hours."]}}